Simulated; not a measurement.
{"formula": "MoSe2", "space_group": "R3m", "property": "spin–orbit splittings at the band edges", "method": {"name": "r²SCAN with spin–orbit coupling", "program": "dft", "known_error": "In our tests on 11 semiconductors with no atom heavier than tellurium, r²SCAN's split-off energies were typically 5% under the measured ones (in Carrier and Wei, arXiv:cond-mat/0403409), while its gaps are usually too narrow, and its spin splittings have had only one test against measurement (Sakano et al., arXiv:1205.3005)."}, "notes": ["The bands, and so the gap, were made self-consistent with spin–orbit coupling, with no atom moved.", "Coordinates of k are in the reciprocal axes of the conventional cell."], "caution": "The crystal's structure or ground state is in some doubt; see the notes after the results.", "values": {"r²SCAN_gap_without_the_coupling_eV": 1.02, "r²SCAN_gap_with_the_coupling_eV": 1.0, "valence_top_at": "zone-boundary point k = (0, 0, 1.5)", "conduction_bottom_at": "near k = (0.19, 0.19, 0)", "valence_spin_splitting_meV": 0, "valence_spin_splitting_coefficient_α_eV_Å": "under 0.05", "conduction_spin_splitting_meV": 31}, "measured": ["Measured on MoSe2 (3-layer polytype, R3m): optical gap 1.4 eV (nanostructure, 2 layers, 4 K, photoluminescence).", "Measured on MoSe2 (R3m): optical gap 1.54 eV (nanostructure, 1 layer, photoluminescence)."], "structure": {"cell": {"a": 3.308, "c": 19.604}, "sites": [["Mo", "3a", 0, 0, 0], ["Se", "3a", 0, 0, 0.2489], ["Se", "3a", 0, 0, 0.4178]], "relaxed_in": "r²SCAN+rVV10", "starting_structure": "a calculated one from the Open Quantum Materials Database"}, "ground_state": {"method": "r²SCAN+rVV10", "program": "dft", "energy_above_hull_meV_per_atom": 0, "magnetic_order": "none"}, "notes_on_the_results": {"notes": ["Without the coupling, neither edge is a threefold level that lies clear of the other bands, so no split-off energy is given.", "Spins at the valence edge: the band's two branches lie within 1 meV of each other. Near the zone-boundary point k = (0, 0, 1.5) they have no splitting that is linear in k, or one with a coefficient under 0.05 eV Å.", "Spins at the conduction edge: the band's two branches lie 31 meV apart. The edge is a valley away from the k-points at which time reversal makes them meet, so it has no Rashba coefficient.", "The remaining notes are on the crystal's structure and ground state.", "At its size, the gap in r²SCAN+rVV10 is typically 20 to 40% too narrow, by our tests, and can be under half the real one."]}, "run_times": {"this_property": ["r²SCAN single point, 2 runs (3 atoms): 2 s (196 k-points) and 7 s (722 k-points) on 4 vCPUs (AMD EPYC).", "r²SCAN single point with band energies, 3 runs (3 atoms, 196 k-points): from 3 s (bands at 19 k-points) to 6 s (bands at 112 k-points) on 4 vCPUs (AMD EPYC), summing to 13 s.", "r²SCAN+SOC single point with band energies (3 atoms, 196 k-points, with a search for the band edges): 29 s on 4 vCPUs (AMD EPYC).", "Together these used 3.4 vCPU-minutes."]}}